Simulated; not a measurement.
{"formula": "CuZnGaSe3", "space_group": "Cm", "property": "band gap under pressure", "method": {"name": "r²SCAN, from cells of slightly less and more volume with the shape and atoms relaxed, at 0 K", "program": "dft", "known_error": "In our tests of r²SCAN on nine mostly stiff crystals without moments, the gap's dE/d ln V was on average 1.0 eV from the measured one and its dE/dP 7 meV per GPa, though a soft crystal's error per GPa can be many times that."}, "notes": ["The remaining notes are on the crystal's structure and ground state.", "r²SCAN puts Cu's and Ag's filled d levels too high, so such a compound's gap is typically 0.6 to 1.1 eV too narrow, and can close."], "values": {"gap_slope_with_pressure_meV_per_GPa": 62.5, "gap_slope_with_log_volume_eV": -4.22, "least_direct_gap_slope_with_log_volume_eV": -4.22, "hydrostatic_bulk_modulus_GPa": 67.5}, "structure": {"cell": {"a": 13.153, "b": 3.971, "c": 5.63, "beta": 115.33}, "sites": [["Cu", "2a", 0, 0, 0], ["Zn", "2a", 0.3358, 0, 0.3422], ["Ga", "2a", 0.6635, 0, 0.6838], ["Se", "2a", 0.1636, 0, 0.4212], ["Se", "2a", 0.4996, 0, 0.763], ["Se", "2a", 0.8347, 0, 0.0857]], "relaxed_in": "r²SCAN", "starting_structure": "a calculated one from the Materials Project"}, "ground_state": {"method": "r²SCAN", "program": "dft", "energy_above_hull_meV_per_atom": 15, "band_gap_eV": 0.43, "magnetic_order": "none"}, "notes_on_the_results": {"notes": ["With 2% less and more volume (steps of 0.02 in ln V), and the shape and atoms relaxed, the pressure changes by +1.41 and −1.29 GPa, which is a bulk modulus of 67.5 GPa. Each 1% of volume changes a by 0.33%, b by 0.34% and c by 0.33%, and the angles too.", "The r²SCAN gap changes by +86 meV when squeezed and by −83 meV when stretched, so dE/d ln V is −4.22 eV and dE/dP is 62.5 meV per GPa.", "The gap stays direct, so the least direct gap has nearly the same slope."]}, "run_times": {"this_property": ["r²SCAN relaxation in a fixed cell, 7 runs (6 atoms, 320 k-points): from 11 s (1 step) to 24 s (4 steps) on 16 vCPUs (AMD EPYC), summing to 2.3 min.", "r²SCAN single point with band energies, 3 runs (6 atoms): from 16 s to 18 s (both of those: 160 k-points, bands at 74 k-points) on 4 vCPUs (AMD EPYC), summing to 51 s.", "Together these used 40 vCPU-minutes."]}}